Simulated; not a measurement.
{"formula": "Ba3EuTa2O9", "space_group": "P-3m1", "property": "magnetic ordering temperature, exchange couplings and magnons", "method": {"name": "r²SCAN+U (U = 5.4 eV on Eu) linear response, with a classical Monte Carlo", "program": "The DFT code and UppASD 6.0.2"}, "notes": ["These values belong to the calculated collinear order, which may well not be the real one, and another order would have others.", "The spins are turned slightly, with all the electrons free to relax, and the energy is mapped on E = −Σ J e·e over pairs of unit vectors, so a positive J favours parallel spins.", "The model leaves out anisotropy, which can hold a collinear order against a small gain.", "The Curie–Weiss temperature is much rougher than an ordering temperature, and can have the wrong sign where couplings compete.", "A coupling's neighbours are the number of such pairs that an atom of its first site has, on average.", "The values leave out spin–orbit coupling.", "The remaining notes are on the crystal's structure and ground state.", "r²SCAN can make the volume of a compound of divalent Eu 5% too small.", "r²SCAN can choose the wrong magnetic order in a metal."], "caution": "Some of these results are doubtful; see the notes after them.", "structure": {"cell": {"a": 5.962, "c": 7.45}, "sites": [["Ba", "1a", 0, 0, 0], ["Ba", "2d", "1/3", "2/3", 0.3222], ["Eu", "1b", 0, 0, 0.5], ["Ta", "2d", "1/3", "2/3", 0.8367], ["O", "3e", 0.5, 0, 0], ["O", "6i", 0.1784, 0.8216, 0.694]], "relaxed_in": "r²SCAN", "starting_structure": "a calculated one, made by putting other elements into a structure from the Materials Project or the Crystallography Open Database and relaxing it with the learned potential PET-OMat"}, "values": {"curie_temperature_K": null, "mean_field_temperature_K": null, "curie_weiss_temperature_K": -0.65, "model_keeps_the_order": false, "magnon_bandwidth_meV": null, "mean_spins_with_what_they_induce_μB": {"Eu": 7.0}, "chief_couplings": [{"pair": "Eu–Eu", "distance_Å": 5.96, "neighbours": 6, "J_meV": -0.04}]}, "ground_state": {"method": "r²SCAN", "program": "dft", "energy_above_hull_meV_per_atom": 0, "magnetic_order": "ferromagnetic", "kind_of_order_is_decided_in_this_method": false}, "notes_on_the_results": {"notes": ["Europium's couplings are weak, so they can be sensitive to the PAW data, to the U, and to the orbitals on which that acts, which here are orthogonalised pseudo-atomic ones.", "In this calculation it is an insulator.", "All of one atom's couplings add up to: Eu −0.17 meV. The model fades them out between 7 and 14 Å, and each sum is of the faded ones, though the chief couplings are given whole. Couplings that aren't listed change these sums markedly.", "Cooled in UppASD, the model ends in a spiral with a period of about 7.7 Å, 0.15 meV per spin below this order. In that state the Eu–Eu pairs at 5.96 Å that are parallel in this order have a mean cosine of −0.50, and the Eu–Eu pairs at 9.54 Å that are parallel in this order have a mean cosine of +0.50.", "In a classical Monte Carlo (UppASD) the cooled state orders at 0.30 K, against 0.53 K in mean field. Since that state isn't the collinear order that was calculated, neither of its temperatures is given as a value. Couplings from small turns may not hold so far from the calculated order, so they suggest only that turning some spins would lower it.", "The response is on a k-mesh of 100 points, with a smearing of 0.05 eV.", "The remaining notes are on the crystal's structure and ground state.", "The magnetic order is undecided, since the lowest states are too close to rank with confidence.", "r²SCAN puts europium's filled 4f states too high, which often closes a gap, and then makes its magnetic order unreliable. In that functional the crystal's electrons nearly fill whole bands, so the real one may well be a semiconductor."]}, "run_times": {"this_property": ["r²SCAN+U single point (15 atoms, 100 k-points, spin-polarised, light settings): 36 s on 4 vCPUs (Intel Xeon).", "r²SCAN+U single point with exchange couplings (15 atoms, 100 k-points, spin-polarised): 11 min on 4 vCPUs (Intel Xeon).", "UppASD, classical Heisenberg Monte Carlo temperature scan with the model's ground state (1 spin and 22 couplings per cell, supercells of some thousands of spins): 94 s on 2 vCPUs (AMD EPYC).", "Together these used 48 vCPU-minutes."]}}